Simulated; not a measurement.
{"material": "Au₃In₂", "family": "alloyed compounds of solder joints and wire bonds", "design": {"compound": "Au3In2", "pad_additive": "none", "pad_percent": 20, "solder_additive": "none", "solder_percent": 10}, "formula": "Au3In2", "started_from": "a structure of the plain compound from a list of calculated crystals, which a learned potential may have relaxed", "space_group_of_that_start": "P-3m1", "method": "r²SCAN, at 0 K, with the cell and atoms relaxed and without spin–orbit coupling", "check_against_measurements": {"summary": "For plain compounds the change of volume passed its check against diffraction, where differences between two missed by 1.6 percentage points (root mean square, 106 crystals), or 2.1 for those of Fe and Co (19). So did an additive's effect on it in alloys without Fe or Co, missing by 0.8 in 10 series. The heat was compared with calorimetry on 52 crystals, and on 11 additions, whose effects it missed by 3.7 kJ for each mole of atoms, against a bar of 2.5, and the energy above rivals is unchecked.", "properties": {"change of volume": {"bar": "missed, with an error in an additive's effect of 1.01 percentage points in alloys with Fe or Co, the only ones that missed, against a bar of 1 and 1.7 for predicting no change", "least_change_taken_as_resolved": "2.2 percentage points"}, "heat of reaction": {"bar": "missed, with an error in a change of 11 kJ for each mole of atoms, against a bar of 8 and 27 for predicting no change", "least_change_taken_as_resolved": "11.1 kJ/mol of atoms"}}}, "warnings": "The compound is in the lowest of the ordered structures that were tried, which isn't always the one that is known, and it may form only when hot or under pressure. Most measured compounds of Cu, Ni, Fe and Co give out more heat than is calculated, so a positive heat needn't mean that one doesn't form. The rivals are the elements and a list of binary compounds, calculated in the same way, with no solid solutions or ternary compounds. Phonons aren't tested.", "volume_change_on_forming_from_the_solid_elements_percent": 0.81, "heat_of_formation_kJ_per_mole_of_atoms": -20.83, "energy_above_its_rivals_kJ_per_mole_of_atoms": -0.71, "rivals_lowest_mixture_by_shares_of_the_atoms": {"Au7In3": 0.727, "AuIn2": 0.273}, "largest_move_of_an_atom_on_relaxing_angstrom": 0.01, "largest_strain_of_the_cells_shape_percent": 0.1, "passes_the_test_of_stability": true, "test_of_stability": "On relaxing, no atom moves by over 0.6 Å and the cell's shape strains by at most 12%. The crystal also lies at most 5 kJ for each mole of atoms above its rivals, or, if the compound without additives already lies above its own rivals, at most 5 kJ more than that.", "volume_cubic_angstrom_per_atom": 21.202, "density_g_per_cm3": 12.853, "structure_before_relaxing": {"cell_angstrom": [[4.6798, 0.0, 0.0], [-2.3399, 4.0529, 0.0], [0.0, 0.0, 5.8032]], "symbols": ["In", "In", "Au", "Au", "Au"], "fractional_positions": [[0.66667, 0.33333, 0.32291], [0.33333, 0.66667, 0.67709], [0.66667, 0.33333, 0.80893], [0.33333, 0.66667, 0.19107], [0.0, 0.0, 0.0]]}, "structure_after_relaxing": {"cell_angstrom": [[4.6248, 0.0, 0.0], [-2.3124, 4.0052, 0.0], [0.0, 0.0, 5.7231]], "symbols": ["In", "In", "Au", "Au", "Au"], "fractional_positions": [[0.66667, 0.33333, 0.32167], [0.33333, 0.66667, 0.67833], [0.66667, 0.33333, 0.80675], [0.33333, 0.66667, 0.19325], [0.0, 0.0, 0.0]]}, "unused_percentage": "Where the design's additive is \"none\", nothing is added, and the percentage beside it has no effect.", "run_times": ["r²SCAN relaxation of the cell, 2 runs (5 atoms): 41 to 131 s each on 4 vCPUs (AMD EPYC).", "r²SCAN bands in the DFT code (5 atoms): 32 s on 16 vCPUs (Intel Xeon)."]}